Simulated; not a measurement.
{"formula": "NaPb2OsO6", "space_group": "P2_1/c", "property": "orbital make-up of the electronic states", "method": {"name": "r²SCAN, with Löwdin's projections of the states", "program": "our DFT code", "known_error": "In our tests on 61 crystals, our DFT code and VASP agreed within 0.05 eV on a centre and 1 point on a share nine times in ten, but another choice of orbitals often changes a share by 10 to 60% of itself, and typically moves a centre by 0.1 eV, or by 0.3 for an early metal's d and 0.7 for a metal's p."}, "notes": ["Our DFT code projects the states on free atoms' orbitals, made orthogonal by Löwdin's method, and our own script averages over energy, so counts and shares are approximate.", "A shell's centre is the mean energy of the middle 80% of its filled states, over all its element's atoms, and its marks are the means around their 10% and 90% points. Its count includes its share of the bonds, so a formally empty shell has one too.", "What a shell has below the lowest energy that is counted, as in the 2s bands of N, O and F, is left out, so its count can be short.", "Energies are from the Fermi level, and states are counted down to −12 eV, or −17 for Pb 6s. A shell may have gaps between its marks, so its centre is a mean and needn't be a level. Weight in a distant band can pull a mark far out, and the centre too.", "Densities of states are of both spins, and are converged to about 5%, except beside narrow peaks and in dips. Those at the Fermi level are averaged over about 0.1 eV, so beside a steep edge they take in its tail.", "The rest of the states lies in shells that aren't named, such as most elements' outer s, or in no orbital, as between the atoms. Most metals' empty p shells aren't projected on, so their neighbours' counts and shares take in part of that weight.", "These states are calculated without spin–orbit coupling, which would split Os 5d and Pb 6p.", "The remaining notes are on the crystal's structure and ground state.", "Without a U, r²SCAN can turn an insulating oxide or halide with moments into a metal.", "The magnetic orders were compared without spin–orbit coupling, which is strong on Os, and can change which is lowest.", "r²SCAN can give a metal moments that are too large, or that the real one lacks, and can choose the wrong order."], "values": {"filled_shells": {"Pb 6s": {"electrons_per_atom": 1.8, "centre_eV": -6.6, "lower_mark_eV": -8.8, "upper_mark_eV": -1.5}, "Pb 6p": {"electrons_per_atom": 0.9, "centre_eV": -4.25, "lower_mark_eV": -6.9, "upper_mark_eV": -1.6}, "Os 5d": {"electrons_per_atom": 4.9, "centre_eV": -5.81, "lower_mark_eV": -7.6, "upper_mark_eV": -1.1}, "O 2p": {"electrons_per_atom": 4.9, "centre_eV": -3.77, "lower_mark_eV": -6.9, "upper_mark_eV": -1.8}}, "states_at_the_fermi_level_per_eV_per_atom": 0.28, "mean_states_per_eV_per_atom_in_ranges_from_the_fermi_level": {"−1.5 to 0 eV": 0.19, "−0.3 to 0 eV": 0.25, "0 to 0.3 eV": 0.28, "0 to 1.5 eV": 0.33}, "shares_at_the_fermi_level_percent": {"Os 5d": 45, "O 2p": 43, "Pb 6p": 8, "Pb 6s": 2, "the rest": 2}, "states_at_the_fermi_level_per_eV_per_atom_of_its_element": {"Pb 6s": 0.025, "Pb 6p": 0.12, "Os 5d": 1.27, "O 2p": 0.2}}, "structure": {"cell": {"a": 5.629, "b": 5.953, "c": 9.807, "beta": 123.88}, "sites": [["Na", "2a", 0, 0, 0], ["Pb", "4e", 0.2325, 0.0503, 0.7391], ["Os", "2d", 0.5, 0, 0.5], ["O", "4e", 0.184, 0.1696, 0.4657], ["O", "4e", 0.2767, 0.7392, 0.4425], ["O", "4e", 0.3706, 0.0463, 0.2765]], "relaxed_in": "r²SCAN", "starting_structure": "a calculated one from the Alexandria database"}, "ground_state": {"method": "r²SCAN", "program": "our DFT code", "energy_above_hull_meV_per_atom": 0, "magnetic_order": "ferromagnetic"}, "notes_on_the_results": {"notes": ["Within 1.5 eV of the Fermi level the density of states, per eV and atom and averaged over about 0.1 eV, is highest (0.60) at +0.75 eV. It stays above half of that from +0.28 to +0.93 eV. Within 1.5 eV of the Fermi level it is lowest (0.009) at −0.70 eV."]}, "run_times": {"this_property": ["Our DFT code, r²SCAN single point with density of states (20 atoms, 210 k-points, 1,056-point k-mesh for the density of states, spin-polarised): 3.5 min on 16 vCPUs (Intel Xeon)."]}}